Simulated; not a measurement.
{"formula": "Ca3Al2P4", "space_group": "C2/c", "property": "point defect", "of": {"defect": "Li on Ca's site", "site": ["Ca", "8f", 0.1206, 0.3708, 0.972]}, "method": {"name": "r²SCAN supercell at one k-point, searched from several starting structures in PBEsol, corrected for its size, and set against HSE06's band edges", "program": "VASP 6.6.1, with our DFT code for the band edges and the permittivity, and pydefect 0.10.1 for the correction", "known_error": "Twenty-four acceptors' levels were 0.26 eV from measured ones on average, and mostly too deep; formation energies were 0.5 eV off for Schottky and Frenkel pairs, nearly all in halides, and a like calculation of neutral oxygen vacancies was 0.8 eV off."}, "notes": ["Only the nearest neighbours are listed, so longer bonds may be left out.", "The remaining notes are on the crystal's structure and ground state.", "The gap in r²SCAN is typically 20 to 30% too narrow, by our tests."], "structure": {"cell": {"a": 12.631, "b": 9.821, "c": 6.46, "beta": 90.39}, "sites": [["Ca", "4e", 0, 0.0986, 0.25], ["Ca", "8f", 0.1206, 0.3708, 0.972], ["Al", "8f", 0.2037, 0.124, 0.5892], ["P", "8f", 0.1136, 0.3281, 0.4765], ["P", "8f", 0.1558, 0.0859, 0.9359]], "relaxed_in": "r²SCAN", "starting_structure": "a calculated one from the Materials Project"}, "values": {"host_band_gap_eV": 1.93, "stable_charges": [0, -1], "transition_levels": [{"charges": "0/-1", "above_valence_band_eV": 0.02, "below_conduction_band_eV": 1.91, "kind": "shallow acceptor"}], "formation_energy_with_fermi_level_at_valence_band_top_eV": {"+1": 1.9, "0": 1.21, "-1": 1.23}, "formation_energy_with_fermi_level_in_mid_gap_eV": 0.27, "growth_for_these_energies": {"favours_the_defect": "most", "chemical_potentials_from_elements_at_0_K_eV": {"Li": -1.15, "Ca": -2.43}, "in_equilibrium_with": ["solid AlP from the Materials Project", "solid Ca₅P₈ from the Materials Project", "solid Li₃AlP₂ from our own calculations"]}}, "ground_state": {"method": "r²SCAN", "program": "our DFT code", "energy_above_hull_meV_per_atom": 0, "magnetic_order": "none"}, "notes_on_the_results": {"notes": ["Charges from +1 to −1 were calculated, in a supercell of 54 atoms whose images lie 9.8 Å apart. There, at one mean-value k-point, away from Γ, VASP relaxed ten defect structures with PBEsol, and then, with r²SCAN, the best at each charge that the defect held. A relaxation stops, often at its first step in the second functional, once it is predicted to gain under 4 meV more in the first or 8 meV in the second, and that gain is counted. One that runs out of steps may have up to 50 meV left. The size correction (after Kumagai and Oba) uses a static permittivity of 14 to 22 by axis. Of two sites it is on the one that is lowest at a charge of −1, by 0.01 eV in PBEsol. Its other charges were started only there, and on another site its levels may differ.", "Aligned by the mean electrostatic potential, HSE06's valence-band top lies 0.26 eV below r²SCAN's, and its conduction-band bottom 0.11 eV above r²SCAN's, whose gap is 1.56 eV with the supercell's settings. Unless it is said below, a deep level stays put while those edges move, so its depth changes by that edge's shift.", "The level (0/−1) is shallow: no deeper state of its hole was found by a search that began in PBEsol, and a hydrogen-like model with a calculated band mass of 0.4 free-electron masses binds it by roughly 0.021 eV. No positive state was found to be stable in the gap (though the crossing (+1/−1) lies only 0.33 eV inside the valence band).", "At a charge of −1, it has 4 P at 2.64 to 3.31 Å and 1 Al at 3.26 Å, where Ca had 6 P at 2.84 to 3.29 Å and 1 Al at 3.36 Å (of which 2 P are now 3.23 to 3.48 Å away), and lies 0.3 Å off the site.", "At a charge of +1 it or the atoms near it can rearrange, but the best such structure that was found misses being stable by 0.69 eV where it comes nearest: it has 5 P at 2.59 to 3.39 Å and 1 Al at 3.28 Å, where Ca had 6 P at 2.84 to 3.29 Å and 1 Al at 3.36 Å (of which 1 P is now 3.62 Å away), and lies 0.5 Å off the site, and 2 P atoms have moved 0.8 to 0.9 Å towards the defect's site, and two P have formed a bond of 2.39 Å.", "With the Fermi level less than 0.70 eV below the conduction-band bottom its energy is below zero, so it would form until it had pushed the Fermi level back."]}, "run_times": {"this_property": ["Our DFT code, r²SCAN single point (18 atoms, 24 k-points): 9 s on 4 vCPUs (Intel Xeon Platinum 8375C).", "Our DFT code, HSE06 single point with band energies (18 atoms, 36 k-points, bands at 1 k-point): 3.3 min on 16 vCPUs (AMD EPYC).", "Our DFT code, r²SCAN single point with band energies (18 atoms, 50 k-points, bands at 4 k-points): 17 s on 4 vCPUs (Intel Xeon 6975P-C).", "Our DFT code, r²SCAN DFPT Γ-point phonons, permittivity and Born charges with their ground state (18 atoms, 48 k-points, further k-points of its own for the field's response): 5.5 min on 4 vCPUs (Intel Xeon 6975P-C).", "pydefect, finite-size charge corrections, 9 runs: 2 to 3 s each on 4 vCPUs (AMD EPYC), summing to 26 s.", "Its runs, timed or not, include those on the perfect crystal, and any on an element, but not those behind its hull of competing phases."]}}